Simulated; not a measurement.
{"material": "CdSe/InAs on InAs(110)", "family": "junctions between semiconductors of different families", "design": {"substrate": "InAs", "face": "110", "first": "CdSe", "second": "InAs"}, "junction": "CdSe/InAs on InAs(110)", "substrate": "InAs", "face": "110", "method": "VASP. Each layer is strained to the substrate's lattice and relaxed in r²SCAN+rVV10. Its band edges are HSE06's, plus the shift that spin–orbit coupling gives the valence edge in r²SCAN. A superlattice of the two, relaxed in r²SCAN, lines them up. An alloy's conduction edge is the centre of its lowest unfolded valley.", "check_against_measurements": {"summary": "Against 14 measured junctions between families, the barrier for holes missed by 0.38 eV on average and by up to 0.75. Ten have germanium or its tin alloy as one side, six of them from one laboratory, and all ten steps came out too large in size. Only two join a III–V to a II–VI, and both came out about 0.2 eV too small. The other two, with silicon and copper chloride, came out 0.6 eV too small, and silicon-rich layers were left out of these rules after that was seen. Ten were measured on (001), where the offset depends on the interface's make-up, and all were calculated on (110). Barriers for electrons missed by 0.34 on average, their changes were no better than predicting none, and the gaps weren't scored.", "properties": {"barrier for holes": {"bar": "missed, with values 0.38 eV off on average against a bar of 0.34, though its error in a change is 0.17 where predicting no change has 0.49", "least_change_taken_as_resolved": "0.65 eV"}}, "failed": {"barrier for electrons": "an error in a change of 0.34 eV, against a bar of 0.17 and 0.33 for predicting no change"}}, "limits": "The atoms are at rest and the interfaces abrupt. Each layer is taken as coherent and uniform, whether or not it could be grown so. This method's gaps are mostly too small, by up to about 0.3 eV in cubic III–V compounds, 0.5 in cubic II–VI ones and 0.9 in ZnO, so it can close a narrow gap that is really open. Real interfaces between families mix and dope each other, which is left out.", "definition": "A barrier is the step in energy that a carrier meets in passing from the first layer into the second, as the mean of the superlattice's two interfaces. For electrons it is the second layer's conduction edge less the first's, and for holes the first layer's valence edge less the second's.", "barriers_eV": {"HSE06": {"electrons": -0.281, "holes": -0.807}, "HSE06 with spin–orbit coupling": {"electrons": -0.281, "holes": -0.801}}, "alignment_as_calculated": "of type I, with both carriers in the second layer, though its smaller barrier is near enough to zero for the method's error to change the type", "first_layer": {"material": "CdSe", "cell": "four atoms", "unstrained_a_by_Vegards_law_A": 6.115, "mean_strain_in_plane_percent": -0.47, "strain_along_growth_axis_percent": 0.54, "mean_tensile_stress_in_plane_GPa": -0.4, "mean_bond_lengths_A": {"Cd–Se": 2.644}, "band_gap_eV": {"HSE06": 1.495, "HSE06 with spin–orbit coupling": 1.382}, "HSE06_valleys_above_conduction_edge_eV": {"Γ": [-0.0], "L": [1.88, 1.88, 1.82, 1.82], "X": [2.46, 2.46, 2.44], "Δ": [2.57, 2.57, 2.55]}, "r2SCAN_splitting_of_top_two_valence_bands_eV": 0.028, "structure_before_relaxing": {"cell_A": [[4.303, 0.0, 0.0], [0.0, 6.086, 0.0], [0.0, 0.0, 4.336]], "symbols": ["Cd", "Se", "Cd", "Se"], "positions_A": [[0.0, 0.0, 1.084], [0.0, 1.522, 3.252], [2.152, 3.043, 3.252], [2.152, 4.564, 1.084]]}, "structure_after_relaxing": {"cell_A": [[4.303, 0.0, 0.0], [0.0, 6.086, 0.0], [0.0, 0.0, 4.347]], "symbols": ["Cd", "Se", "Cd", "Se"], "positions_A": [[0.0, 0.007, 1.087], [-0.0, 1.515, 3.26], [2.152, 3.05, 3.26], [2.152, 4.558, 1.087]]}}, "second_layer": {"material": "InAs", "cell": "four atoms", "unstrained_a_by_Vegards_law_A": 6.086, "mean_strain_in_plane_percent": 0.0, "strain_along_growth_axis_percent": -0.0, "mean_tensile_stress_in_plane_GPa": -0.0, "mean_bond_lengths_A": {"In–As": 2.635}, "band_gap_eV": {"HSE06": 0.407, "HSE06 with spin–orbit coupling": 0.3}, "HSE06_valleys_above_conduction_edge_eV": {"Γ": [-0.0], "L": [1.19, 1.19, 1.19, 1.19], "X": [1.74, 1.74, 1.74], "Δ": [1.8, 1.8, 1.8]}, "r2SCAN_splitting_of_top_two_valence_bands_eV": 0.0, "structure_before_relaxing": {"cell_A": [[4.303, 0.0, 0.0], [0.0, 6.086, 0.0], [0.0, 0.0, 4.303]], "symbols": ["In", "As", "In", "As"], "positions_A": [[0.0, 0.0, 1.076], [0.0, 1.522, 3.228], [2.152, 3.043, 3.228], [2.152, 4.564, 1.076]]}, "structure_after_relaxing": {"cell_A": [[4.303, 0.0, 0.0], [0.0, 6.086, 0.0], [0.0, 0.0, 4.303]], "symbols": ["In", "As", "In", "As"], "positions_A": [[0.0, 0.0, 1.076], [0.0, 1.522, 3.228], [2.152, 3.043, 3.228], [2.152, 4.564, 1.076]]}}, "superlattice_before_relaxing": {"cell_A": [[4.303, 0.0, 0.0], [0.0, 6.086, 0.0], [0.0, 0.0, 34.603]], "symbols": ["Cd", "Se", "Cd", "Se", "Cd", "Se", "Cd", "Se", "Cd", "Se", "Cd", "Se", "Cd", "Se", "Cd", "Se", "In", "As", "In", "As", "In", "As", "In", "As", "In", "As", "In", "As", "In", "As", "In", "As"], "positions_A": [[4.303, 0.007, 1.087], [4.303, 1.515, 3.26], [2.152, 3.05, 3.26], [2.152, 4.558, 1.087], [4.303, 0.007, 5.434], [4.303, 1.515, 7.608], [2.152, 3.05, 7.608], [2.152, 4.558, 5.434], [4.303, 0.007, 9.781], [4.303, 1.515, 11.955], [2.152, 3.05, 11.955], [2.152, 4.558, 9.781], [4.303, 0.007, 14.129], [4.303, 1.515, 16.302], [2.152, 3.05, 16.302], [2.152, 4.558, 14.129], [4.303, 0.0, 18.465], [4.303, 1.522, 20.617], [2.152, 3.043, 20.617], [2.152, 4.564, 18.465], [4.303, 0.0, 22.769], [4.303, 1.522, 24.92], [2.152, 3.043, 24.92], [2.152, 4.564, 22.769], [4.303, 0.0, 27.072], [4.303, 1.522, 29.224], [2.152, 3.043, 29.224], [2.152, 4.564, 27.072], [4.303, 0.0, 31.375], [4.303, 1.522, 33.527], [2.152, 3.043, 33.527], [2.152, 4.564, 31.375]]}, "superlattice_after_relaxing": {"cell_A": [[4.303, 0.0, 0.0], [0.0, 6.086, 0.0], [0.0, 0.0, 34.603]], "symbols": ["Cd", "Se", "Cd", "Se", "Cd", "Se", "Cd", "Se", "Cd", "Se", "Cd", "Se", "Cd", "Se", "Cd", "Se", "In", "As", "In", "As", "In", "As", "In", "As", "In", "As", "In", "As", "In", "As", "In", "As"], "positions_A": [[4.303, -0.002, 1.025], [4.303, 1.417, 3.271], [2.152, 2.95, 3.26], [2.152, 4.492, 1.087], [4.303, -0.079, 5.446], [4.303, 1.434, 7.614], [2.152, 2.97, 7.602], [2.152, 4.471, 5.424], [4.303, -0.073, 9.787], [4.303, 1.428, 11.965], [2.152, 2.964, 11.943], [2.152, 4.477, 9.775], [4.303, -0.093, 14.129], [4.303, 1.449, 16.302], [2.152, 3.041, 16.364], [2.152, 4.46, 14.119], [4.303, 0.005, 18.545], [4.303, 1.622, 20.615], [2.152, 3.145, 20.615], [2.152, 4.612, 18.443], [4.303, 0.089, 22.763], [4.303, 1.609, 24.916], [2.152, 3.13, 24.925], [2.152, 4.653, 22.776], [4.303, 0.087, 27.067], [4.303, 1.61, 29.217], [2.152, 3.132, 29.229], [2.152, 4.652, 27.076], [4.303, 0.102, 31.377], [4.303, 1.568, 33.55], [2.152, 3.048, 33.447], [2.152, 4.665, 31.377]]}, "run_times": ["r²SCAN+rVV10 relaxation of a strained layer in VASP, 2 runs (4 atoms): 54 to 111 s each on 16 vCPUs (AMD EPYC).", "r²SCAN and HSE06 levels of a strained layer in VASP, 2 runs (4 atoms): 94 to 112 s each on 16 vCPUs (AMD EPYC, Intel Xeon).", "r²SCAN levels of a strained layer, without and with spin–orbit coupling, in VASP, 2 runs (4 atoms): 41 to 46 s each on 16 vCPUs (AMD EPYC).", "r²SCAN relaxation of the superlattice in VASP (32 atoms): 972 s on 16 vCPUs (Intel Xeon)."]}